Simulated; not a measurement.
{"material": "amorphous Al₅₄Si₄₆ oxide", "family": "silicate glasses and oxynitrides", "design": {"base": "Si", "second": "Al", "second_percent": 54, "third": null, "third_percent": 0, "fourth": null, "fourth_percent": 0, "nitrogen": 0}, "nominal_atomic_percent": {"Al": 19.78, "O": 63.37, "Si": 16.85}, "method": "One cell of this glass, which learned potentials quenched from the melt and DFT then relaxed. One cell's values scatter about the glass's. Springs kept the hot anions from pairing. So fast a quench leaves more disorder than a real glass has, and the composition may really crystallise or unmix. VASP then calculated the cells in r²SCAN+rVV10 at one k-point, without spin. A cell counts as relaxed if no force is over 0.15 eV/Å. A learned potential proposes how the ions follow a strain or a field, and directions in which it slides are pinned. That can leave one cell's modulus a fifth too high. The moduli are Voigt's averages, an upper bound. Neighbours are counted within 1.32 times the cation's usual distance to its three nearest anions, and their means are over the cations. The mean bond length averages each kind of bond's median. The formation energy is from the elements' crystals and molecules, whose runs had their own cutoff and k-meshes, with no correction. The electrons' responses are plain r²SCAN's. The spectrum is of independent electrons on a finer mesh, with the empty bands raised by HSE06's shift. Tauc's line is fitted where α is 30,000 to 200,000 per cm, and no gap is given where it ends well below the cells' lowest transitions. The index is at 633 nm, from ε∞ in a finite field, with that spectrum's dispersion.", "check_against_measurements": {"summary": "Against measurements on dense films and bulk glasses of oxides and oxynitrides, this method's mean error, and its root-mean-square error in a change, were: density 1% low and 5% (45 cases); Young's modulus 18% low and 21% (29 cases); index 1% high and 3% (34 cases); dielectric constant κ 3% low and 37% (76 cases); Tauc gap 13% low and 23% (31 cases, and 1 with no value). Over amorphous materials of all sorts, they were 1% high and 2% for 50 bond lengths, and 1% high and 13% for 53 coordination numbers. No formation energy or thermal conductivity was compared.", "properties": {"density": {"bar": "met", "least_change_taken_as_resolved": "12%"}, "Young's modulus": {"bar": "missed, with an error in a change of 21% (23% among films), against a bar of 11% and 64% for predicting no change", "least_change_taken_as_resolved": "26%"}, "refractive index": {"bar": "missed, with an error in a change of 4.1% among films, against a bar of 3.5% and 19% for predicting no change", "least_change_taken_as_resolved": "7%"}, "dielectric constant κ": {"bar": "missed, with an error in a change of 37% (45% among films), against a bar of 15% and 90% for predicting no change", "least_change_taken_as_resolved": "57%"}, "Tauc gap": {"bar": "missed, with an error in a change of 23%, against a bar of 9% and 39% for predicting no change", "least_change_taken_as_resolved": "26%"}, "mean bond length": {"bar": "missed, with an error in a change of 2.7% among films, against a bar of 2% and 22% for predicting no change", "least_change_taken_as_resolved": "4%"}, "mean coordination number": {"bar": "missed, with an error in a change of 13% (15% among films), against a bar of 10% and 69% for predicting no change", "least_change_taken_as_resolved": "17%"}}}, "atoms_in_the_cell": {"Al": 20, "O": 64, "Si": 17}, "density_g_per_cm3": 2.702, "youngs_modulus_gpa": 101.048, "mean_coordination": 4.189, "mean_bond_length_angstrom": 1.721, "formation_energy_ev_per_atom": -3.061, "static_dielectric_constant": 6.13, "refractive_index": 1.577, "tauc_gap_ev": 6.22, "bulk_modulus_gpa": 65.33, "shear_modulus_gpa": 40.673, "electronic_dielectric_constant": 2.456, "hse06_gap_between_levels_at_gamma_ev": 6.217, "failures": [], "structure_from_the_learned_potential": {"cubic_cell_side_angstrom": 10.831, "positions_angstrom": {"Al": [[1.173, 3.656, 1.85], [1.131, 10.635, 4.342], [0.354, 9.46, 7.121], [3.979, 4.961, 0.125], [0.5, 0.487, 1.218], [5.779, 4.114, 9.183], [4.835, 7.507, 6.929], [8.351, 8.189, 1.148], [4.259, 2.126, 9.921], [6.004, 9.606, 8.017], [3.391, 1.225, 1.968], [10.606, 5.84, 0.343], [4.659, 2.332, 6.817], [0.799, 2.949, 4.532], [6.986, 6.744, 9.336], [9.153, 0.009, 2.677], [8.141, 1.216, 10.817], [9.773, 8.26, 5.13], [5.076, 6.674, 3.879], [8.459, 0.71, 7.358]], "O": [[10.545, 7.289, 3.938], [8.295, 6.408, 6.369], [2.003, 3.813, 3.554], [3.432, 10.485, 2.695], [4.617, 9.283, 6.826], [3.916, 3.915, 6.702], [8.072, 8.552, 4.881], [4.974, 3.505, 10.775], [10.481, 3.027, 3.028], [6.848, 5.162, 10.289], [8.588, 7.224, 8.888], [4.441, 5.107, 3.59], [7.761, 2.803, 10.199], [4.1, 5.053, 9.122], [7.988, 2.7, 3.932], [5.328, 2.502, 8.504], [1.153, 9.809, 0.566], [4.169, 2.523, 2.803], [2.918, 4.431, 1.441], [9.128, 5.126, 3.704], [2.977, 10.097, 5.006], [4.235, 0.856, 0.39], [0.057, 9.508, 9.085], [0.363, 5.384, 1.997], [6.949, 7.683, 0.148], [8.281, 2.199, 6.55], [0.083, 10.641, 2.882], [5.039, 9.154, 0.97], [5.957, 7.817, 8.297], [5.84, 1.989, 5.591], [9.451, 0.948, 1.19], [2.614, 2.468, 9.537], [0.293, 3.89, 5.868], [10.211, 7.929, 6.894], [7.338, 10.285, 7.244], [0.725, 3.758, 0.092], [3.457, 6.556, 7.064], [0.146, 9.574, 5.329], [1.297, 1.384, 4.88], [9.518, 9.094, 0.291], [9.369, 5.003, 10.367], [8.25, 3.871, 1.624], [8.016, 9.37, 2.427], [0.173, 2.965, 8.402], [0.417, 1.155, 10.073], [6.491, 5.311, 7.905], [6.118, 7.22, 2.561], [5.73, 9.848, 4.046], [1.705, 1.759, 1.61], [0.57, 7.237, 10.523], [10.159, 5.394, 7.806], [6.96, 4.297, 5.511], [3.926, 7.986, 3.919], [10.28, 0.254, 7.402], [3.684, 0.916, 7.033], [2.036, 9.664, 7.392], [8.803, 0.6, 9.263], [4.533, 6.554, 0.51], [1.767, 4.85, 7.961], [8.195, 0.213, 4.124], [9.299, 6.787, 1.603], [5.79, 6.659, 5.618], [6.811, 0.3, 0.573], [5.313, 10.366, 9.387]], "Si": [[3.319, 5.068, 7.642], [8.098, 4.22, 0.044], [3.536, 3.983, 2.958], [10.369, 0.24, 9.041], [10.064, 6.186, 2.927], [1.06, 2.706, 9.737], [8.935, 3.642, 3.071], [3.285, 10.278, 6.637], [4.111, 9.574, 3.832], [6.898, 5.618, 6.344], [7.259, 2.693, 5.399], [5.559, 7.61, 1.097], [7.352, 9.667, 3.988], [5.4, 10.504, 0.144], [9.328, 6.722, 7.585], [0.192, 8.79, 10.632], [0.376, 4.251, 7.404]]}}, "structure_relaxed_by_dft": {"cubic_cell_side_angstrom": 10.785, "positions_angstrom": {"Al": [[1.177, 3.646, 1.85], [1.154, 10.598, 4.296], [0.346, 9.416, 7.081], [4.03, 4.934, 0.127], [0.472, 0.489, 1.19], [5.888, 4.011, 9.193], [4.795, 7.455, 6.913], [8.293, 8.2, 1.163], [4.24, 2.104, 9.868], [5.982, 9.545, 7.979], [3.339, 1.214, 1.95], [0.015, 5.602, 0.164], [4.646, 2.295, 6.793], [0.81, 2.952, 4.516], [6.953, 6.746, 9.328], [9.091, 0.087, 2.692], [8.063, 1.289, 10.754], [9.768, 8.222, 5.06], [5.072, 6.645, 3.881], [8.419, 0.707, 7.302]], "O": [[10.571, 7.236, 3.901], [8.278, 6.33, 6.332], [2.006, 3.818, 3.536], [3.322, 10.443, 2.712], [4.599, 9.225, 6.798], [3.893, 3.867, 6.669], [8.054, 8.476, 4.812], [4.988, 3.449, 10.752], [10.464, 3.002, 3.003], [6.794, 5.209, 10.321], [8.541, 7.223, 8.843], [4.46, 5.076, 3.566], [7.656, 2.887, 10.09], [4.137, 4.991, 9.096], [7.963, 2.667, 3.899], [5.328, 2.453, 8.468], [1.159, 9.767, 0.557], [4.145, 2.484, 2.796], [2.926, 4.4, 1.418], [9.128, 5.084, 3.708], [2.955, 10.047, 5.009], [4.167, 0.842, 0.382], [0.042, 9.45, 9.043], [0.328, 5.352, 1.924], [6.889, 7.73, 0.138], [8.238, 2.218, 6.534], [0.067, 10.635, 2.857], [4.989, 9.152, 1.027], [5.917, 7.76, 8.269], [5.806, 1.936, 5.55], [9.374, 0.997, 1.177], [2.602, 2.423, 9.463], [0.307, 3.915, 5.835], [10.158, 7.905, 6.836], [7.306, 10.227, 7.187], [0.776, 3.825, 0.022], [3.421, 6.5, 7.053], [0.165, 9.547, 5.288], [1.316, 1.39, 4.857], [9.492, 9.055, 0.293], [9.332, 5.021, 10.329], [8.22, 3.809, 1.61], [7.939, 9.43, 2.397], [0.126, 2.94, 8.347], [0.386, 1.163, 10.041], [6.516, 5.229, 7.903], [6.097, 7.206, 2.563], [5.689, 9.829, 4.031], [1.672, 1.789, 1.56], [0.6, 7.164, 10.457], [10.166, 5.414, 7.816], [6.884, 4.262, 5.451], [3.907, 7.945, 3.913], [10.223, 0.248, 7.37], [3.657, 0.898, 7.037], [2.026, 9.588, 7.392], [8.731, 0.636, 9.219], [4.489, 6.551, 0.521], [1.779, 4.765, 8.0], [8.179, 0.213, 4.189], [9.084, 6.785, 1.703], [5.76, 6.615, 5.623], [6.737, 0.384, 0.569], [5.289, 10.288, 9.355]], "Si": [[3.328, 5.01, 7.644], [8.058, 4.271, 0.069], [3.543, 3.959, 2.942], [10.29, 0.222, 9.013], [9.996, 6.177, 2.871], [1.058, 2.684, 9.649], [8.918, 3.621, 3.06], [3.265, 10.214, 6.634], [4.071, 9.536, 3.825], [6.871, 5.558, 6.331], [7.217, 2.663, 5.358], [5.521, 7.606, 1.107], [7.316, 9.633, 3.98], [5.354, 10.471, 0.155], [9.286, 6.708, 7.548], [0.207, 8.718, 10.587], [0.379, 4.244, 7.376]]}}, "run_times": ["melt and quench on the learned potential PET-MAD-S 1.6 (with VASP's single points, to correct its pressure), 6 runs (101 atoms): 6,151 to 7,546 s each on 4 vCPUs (AMD EPYC).", "r²SCAN+rVV10 relaxation in VASP, 6 runs (101 atoms): 190 to 392 s each on 16 vCPUs (AMD EPYC, Intel Xeon).", "r²SCAN response to a field in VASP, 4 runs (101 atoms): 513 to 1,297 s each on 16 vCPUs (AMD EPYC, Intel Xeon).", "r²SCAN+rVV10 force constants in VASP, 4 runs (101 atoms): 355 to 658 s each on 16 vCPUs (AMD EPYC).", "r²SCAN+rVV10 elastic constants in VASP, 5 runs (101 atoms): 469 to 1,072 s each on 16 vCPUs (AMD EPYC, Intel Xeon).", "HSE06 levels in VASP, 4 runs (101 atoms): 97 to 176 s each on 16 vCPUs (AMD EPYC, Intel Xeon).", "r²SCAN optical spectrum in VASP, 4 runs (101 atoms): 340 to 566 s each on 16 vCPUs (AMD EPYC).", "r²SCAN+rVV10 elastic constants in VASP, with no result: 901 s on 16 vCPUs (AMD EPYC)."]}